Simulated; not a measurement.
{"formula": "RhPtZn4Si2", "space_group": "P-6m2", "property": "plasma frequency and Fermi velocity", "method": {"name": "r²SCAN", "program": "The DFT code and BoltzTraP2 26.3.1", "known_error": "In our tests on 28 metals, its plasma frequencies missed the measured ones by 13% in the median and were mostly too high, most of all in the magnets Fe and FeSn, at 1.7 and 2.6 times the measured."}, "notes": ["BoltzTraP2 interpolated the bands from 150 irreducible k-points. The sums over the Fermi surface are at 300 K, without spin–orbit coupling. The plasma frequency is Drude's, unscreened. All electrons are taken to have one mean free path λ, which isn't calculated. Correlations that make electrons heavier are left out."], "values": {"plasma_frequency_eV": 5.41, "rms_fermi_velocity_1e5_m_per_s": 10.5, "resistivity_times_mean_free_path_1e-16_ohm_m2": 19.1, "lowest_plasma_frequency_eV": 1.96, "highest_plasma_frequency_eV": 6.47, "resistivity_times_mean_free_path_along_best_axis_1e-16_ohm_m2": 13.6, "resistivity_times_mean_free_path_along_worst_axis_1e-16_ohm_m2": 95.8}, "structure": {"cell": {"a": 4.096, "c": 8.108}, "sites": [["Rh", "1a", 0, 0, 0], ["Pt", "1d", "1/3", "2/3", 0.5], ["Zn", "2g", 0, 0, 0.3213], ["Zn", "2h", "1/3", "2/3", 0.1668], ["Si", "1e", "2/3", "1/3", 0], ["Si", "1f", "2/3", "1/3", 0.5]], "relaxed_in": "r²SCAN", "starting_structure": "a calculated one from the Open Quantum Materials Database"}, "ground_state": {"method": "r²SCAN", "program": "dft", "energy_above_hull_meV_per_atom": 32, "magnetic_order": "none"}, "notes_on_the_results": {"notes": ["The plasma frequency is 6.47 eV in the ab plane and 1.96 along c, with a root mean square of 5.41. On their own k-mesh, these sums have 0.15 states per eV and atom at the Fermi level.", "The resistivity times λ is 13.6 × 10⁻¹⁶ Ω m² in the ab plane and 95.8 along c, with a harmonic mean of 19.1."]}, "run_times": {"this_property": ["r²SCAN single point with band energies, 2 runs (8 atoms, 500 k-points): 16 s (bands at 64 k-points) and 23 s (bands at 150 k-points) on 4 vCPUs (AMD EPYC).", "r²SCAN single point with band energies (8 atoms, 500 k-points, bands at 320 k-points): 17 s on 16 vCPUs (AMD EPYC).", "BoltzTraP2, band interpolation and Boltzmann transport, 2 runs (8 atoms, 5 bands): 8 s (64 irreducible k-points) and 10 s (150 irreducible k-points) on 4 vCPUs (Intel Xeon).", "Together these used 8.3 vCPU-minutes."]}}